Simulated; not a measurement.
{"material": "amorphous Zn₅₁Al₂₈In₂₁ oxide", "family": "amorphous oxide semiconductors", "design": {"base": "Zn", "second": "In", "second_percent": 21, "third": "Al", "third_percent": 28, "fourth": null, "fourth_percent": 0}, "nominal_atomic_percent": {"Al": 12.47, "In": 9.35, "O": 55.46, "Zn": 22.72}, "method": "One cell of this glass, which learned potentials quenched from the melt and DFT then relaxed. One cell's values scatter about the glass's. Springs kept the hot anions from pairing. So fast a quench leaves more disorder than a real glass has, and the composition may really crystallise or unmix. VASP then calculated the cells in r²SCAN+rVV10 at one k-point, without spin. A cell counts as relaxed if no force is over 0.15 eV/Å. A learned potential proposes how the ions follow a strain or a field, and directions in which it slides are pinned. That can leave one cell's modulus a fifth too high. The moduli are Voigt's averages, an upper bound. Neighbours are counted within 1.32 times the cation's usual distance to its three nearest anions, and their means are over the cations. The mean bond length averages each kind of bond's median. The formation energy is from the elements' crystals and molecules, whose runs had their own cutoff and k-meshes, with no correction. The electrons' responses are plain r²SCAN's. The spectrum is of independent electrons on a finer mesh, with the empty bands raised by HSE06's shift. Tauc's line is fitted where α is 30,000 to 200,000 per cm, and no gap is given where it ends well below the cells' lowest transitions. The index is at 633 nm, from ε∞ in a finite field, with that spectrum's dispersion.", "check_against_measurements": {"summary": "Against measurements on dense films and bulk glasses of oxides and oxynitrides, this method's mean error, and its root-mean-square error in a change, were: density 1% low and 5% (45 cases); Young's modulus 18% low and 21% (29 cases); index 1% high and 3% (34 cases); dielectric constant κ 3% low and 37% (76 cases); Tauc gap 13% low and 23% (31 cases, and 1 with no value). Over amorphous materials of all sorts, they were 1% high and 2% for 50 bond lengths, and 1% high and 13% for 53 coordination numbers. No formation energy or thermal conductivity was compared.", "properties": {"density": {"bar": "met", "least_change_taken_as_resolved": "12%"}, "Young's modulus": {"bar": "missed, with an error in a change of 21% (23% among films), against a bar of 11% and 64% for predicting no change", "least_change_taken_as_resolved": "26%"}, "refractive index": {"bar": "missed, with an error in a change of 4.1% among films, against a bar of 3.5% and 19% for predicting no change", "least_change_taken_as_resolved": "7%"}, "dielectric constant κ": {"bar": "missed, with an error in a change of 37% (45% among films), against a bar of 15% and 90% for predicting no change", "least_change_taken_as_resolved": "57%"}, "mean bond length": {"bar": "missed, with an error in a change of 2.7% among films, against a bar of 2% and 22% for predicting no change", "least_change_taken_as_resolved": "4%"}, "mean coordination number": {"bar": "missed, with an error in a change of 13% (15% among films), against a bar of 10% and 69% for predicting no change", "least_change_taken_as_resolved": "17%"}}}, "atoms_in_the_cell": {"Al": 12, "In": 10, "O": 55, "Zn": 22}, "density_g_per_cm3": 5.026, "youngs_modulus_gpa": 90.084, "mean_coordination": 4.341, "mean_bond_length_angstrom": 1.964, "formation_energy_ev_per_atom": -2.078, "bulk_modulus_gpa": 78.256, "shear_modulus_gpa": 34.432, "failures": [], "structure_from_the_learned_potential": {"cubic_cell_side_angstrom": 10.803, "positions_angstrom": {"Al": [[0.494, 9.626, 4.189], [5.684, 1.631, 8.21], [7.264, 6.861, 2.655], [2.283, 1.512, 0.236], [10.742, 5.128, 6.909], [3.014, 4.817, 6.579], [6.905, 1.145, 5.14], [1.721, 1.424, 3.276], [1.935, 7.039, 4.174], [7.237, 3.457, 2.95], [10.46, 2.762, 0.33], [5.698, 3.626, 5.721]], "In": [[6.694, 6.688, 5.803], [5.51, 9.669, 6.719], [8.447, 2.94, 7.457], [10.29, 0.146, 9.334], [1.256, 6.53, 9.529], [10.679, 4.2, 3.412], [3.457, 1.487, 5.56], [10.8, 7.316, 1.557], [7.601, 1.885, 0.114], [3.988, 7.431, 1.342]], "O": [[6.75, 10.776, 0.264], [7.331, 10.379, 6.142], [4.291, 2.468, 8.788], [8.951, 3.551, 10.666], [8.565, 7.509, 6.074], [1.367, 0.982, 1.632], [9.647, 4.434, 8.071], [10.199, 5.13, 5.246], [2.724, 5.899, 5.216], [3.443, 2.702, 0.739], [2.022, 7.593, 0.558], [0.863, 8.147, 5.115], [3.254, 7.897, 3.327], [7.427, 0.267, 3.616], [6.854, 4.34, 6.941], [9.595, 1.121, 0.446], [0.564, 3.735, 1.479], [0.917, 6.122, 3.063], [6.289, 2.713, 1.577], [5.523, 7.721, 7.192], [6.903, 5.131, 2.533], [3.31, 2.095, 3.555], [2.256, 4.889, 10.108], [0.945, 2.078, 9.96], [4.002, 5.515, 7.863], [5.575, 5.254, 4.945], [0.078, 9.12, 2.578], [7.229, 2.01, 8.874], [5.79, 1.825, 6.463], [1.441, 4.214, 7.132], [2.243, 8.241, 8.471], [4.545, 10.528, 1.984], [7.723, 6.638, 9.041], [5.115, 10.745, 8.443], [8.473, 1.853, 5.708], [1.894, 10.668, 4.138], [9.827, 10.368, 4.751], [9.034, 6.938, 2.77], [2.118, 1.057, 7.082], [10.045, 1.486, 7.831], [4.582, 10.56, 5.131], [6.36, 2.741, 4.297], [3.039, 0.077, 10.297], [0.201, 9.543, 10.554], [5.514, 5.23, 10.185], [8.919, 3.057, 2.968], [6.795, 7.877, 4.046], [0.498, 2.312, 4.128], [0.111, 6.708, 7.685], [3.899, 5.35, 1.974], [10.005, 9.432, 7.784], [4.643, 8.199, 10.167], [6.21, 7.543, 1.41], [3.925, 3.494, 5.916], [10.261, 6.505, 10.568]], "Zn": [[9.678, 6.883, 4.607], [9.054, 7.66, 7.97], [4.019, 7.388, 8.425], [3.876, 4.186, 9.455], [9.495, 1.51, 4.068], [6.204, 5.287, 8.427], [4.103, 5.449, 3.848], [2.082, 9.201, 10.245], [3.671, 9.799, 3.571], [10.666, 10.551, 1.385], [3.249, 0.765, 8.522], [6.478, 10.507, 2.13], [0.843, 8.464, 7.114], [0.992, 2.472, 7.886], [6.414, 7.218, 10.339], [5.01, 10.15, 10.494], [4.532, 1.753, 2.072], [9.011, 5.261, 9.801], [9.275, 0.055, 6.581], [2.365, 4.36, 1.155], [5.567, 4.58, 1.149], [8.012, 9.338, 4.54]]}}, "structure_relaxed_by_dft": {"cubic_cell_side_angstrom": 10.779, "positions_angstrom": {"Al": [[0.497, 9.616, 4.187], [5.651, 1.63, 8.193], [7.252, 6.85, 2.646], [2.291, 1.531, 0.227], [10.716, 5.116, 6.888], [3.011, 4.815, 6.565], [6.898, 1.147, 5.118], [1.737, 1.442, 3.266], [1.939, 7.031, 4.163], [7.223, 3.449, 2.932], [10.437, 2.755, 0.326], [5.696, 3.621, 5.705]], "In": [[6.696, 6.683, 5.792], [5.511, 9.647, 6.706], [8.428, 2.929, 7.456], [10.268, 0.125, 9.33], [1.246, 6.518, 9.491], [10.643, 4.209, 3.395], [3.459, 1.493, 5.548], [10.777, 7.303, 1.537], [7.589, 1.853, 0.128], [3.987, 7.419, 1.339]], "O": [[6.761, 10.716, 0.262], [7.323, 10.369, 6.134], [4.242, 2.444, 8.756], [8.921, 3.53, 10.634], [8.558, 7.523, 6.053], [1.382, 0.997, 1.626], [9.642, 4.416, 8.06], [10.161, 5.12, 5.232], [2.725, 5.897, 5.208], [3.456, 2.718, 0.73], [2.018, 7.55, 0.556], [0.862, 8.134, 5.103], [3.246, 7.884, 3.306], [7.396, 0.259, 3.599], [6.841, 4.324, 6.934], [9.583, 1.111, 0.459], [0.554, 3.733, 1.474], [0.92, 6.111, 3.057], [6.277, 2.693, 1.569], [5.504, 7.697, 7.169], [6.891, 5.123, 2.503], [3.334, 2.091, 3.535], [2.207, 4.863, 10.077], [0.94, 2.071, 9.937], [4.0, 5.497, 7.858], [5.587, 5.248, 4.932], [0.08, 9.092, 2.588], [7.192, 2.005, 8.869], [5.776, 1.82, 6.444], [1.442, 4.21, 7.111], [2.24, 8.244, 8.45], [4.536, 10.467, 1.947], [7.684, 6.615, 9.01], [5.09, 10.719, 8.423], [8.458, 1.864, 5.69], [1.89, 10.661, 4.124], [9.809, 10.357, 4.747], [9.022, 6.925, 2.761], [2.083, 1.054, 7.041], [10.011, 1.478, 7.841], [4.554, 10.527, 5.129], [6.351, 2.739, 4.282], [3.024, 0.085, 10.273], [0.196, 9.497, 10.554], [5.479, 5.233, 10.172], [8.906, 3.044, 2.948], [6.781, 7.871, 4.034], [0.525, 2.338, 4.123], [0.113, 6.696, 7.655], [3.886, 5.348, 1.972], [9.977, 9.41, 7.788], [4.626, 8.182, 10.155], [6.21, 7.577, 1.417], [3.923, 3.501, 5.89], [10.218, 6.517, 10.52]], "Zn": [[9.689, 6.896, 4.601], [9.031, 7.632, 7.967], [4.009, 7.377, 8.414], [3.836, 4.151, 9.453], [9.498, 1.512, 4.065], [6.14, 5.272, 8.399], [4.102, 5.42, 3.845], [2.089, 9.178, 10.251], [3.661, 9.78, 3.561], [10.657, 10.53, 1.403], [3.206, 0.706, 8.473], [6.472, 10.361, 2.125], [0.836, 8.458, 7.098], [0.984, 2.48, 7.882], [6.402, 7.204, 10.321], [4.993, 10.137, 10.48], [4.554, 1.722, 2.056], [8.977, 5.244, 9.783], [9.259, 0.065, 6.581], [2.351, 4.377, 1.164], [5.525, 4.531, 1.139], [8.012, 9.316, 4.544]]}}, "run_times": ["melt and quench on the learned potential PET-MAD-S 1.6 (with VASP's single points, to correct its pressure), 6 runs (99 to 101 atoms): 1,786 to 5,780 s each on 16 vCPUs (AMD EPYC, Intel Xeon).", "r²SCAN+rVV10 relaxation in VASP, 6 runs (99 to 101 atoms): 1,146 to 4,669 s each on 16 vCPUs (AMD EPYC, Intel Xeon).", "r²SCAN response to a field in VASP, 4 runs (101 atoms): 1,700 to 3,935 s each on 16 vCPUs (AMD EPYC).", "r²SCAN+rVV10 force constants in VASP, 4 runs (101 atoms): 1,255 to 2,066 s each on 16 vCPUs (AMD EPYC, Intel Xeon).", "r²SCAN+rVV10 elastic constants in VASP, 6 runs (99 to 101 atoms): 2,060 to 4,015 s each on 16 vCPUs (AMD EPYC, Intel Xeon).", "HSE06 levels in VASP, 4 runs (101 atoms): 211 to 446 s each on 16 vCPUs (AMD EPYC, Intel Xeon).", "r²SCAN optical spectrum in VASP, 4 runs (101 atoms): 1,158 to 1,804 s each on 16 vCPUs (AMD EPYC)."]}